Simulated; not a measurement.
{"formula": "K2PtC2", "space_group": "P-3m1", "property": "Seebeck coefficient against doping and temperature", "of": {"carriers": "electrons"}, "method": {"name": "Boltzmann equation at a constant relaxation time, on r²SCAN's bands with spin–orbit coupling", "program": "The DFT code and BoltzTraP2 26.3.1", "known_error": "In our tests on 18 doped crystals with gaps under 1 eV in r²SCAN, it missed 76 measured coefficients by 24 μV/K in the median, and nine in ten by under 100."}, "notes": ["BoltzTraP2 interpolated the bands from 496 k-points that symmetry leaves distinct, and misses further points near the edges by about 1 meV.", "Each mass is that of one parabolic band with as many electrons and the same conductivity or Seebeck coefficient. Those are of the electrons alone, and count the undoped crystal's own among them.", "The values without an axis are for grains of all orientations side by side.", "While one sign of carrier conducts, the coefficient depends on how the relaxation time changes with energy, and not on its length. The second set of values has scattering in proportion to the density of states, which in doped crystals missed measurements by more, nearly always falling short, and sometimes had the wrong sign.", "The highest power factor is sought among the dopings of 10¹⁷ to 10²¹ per cm³ that give the coefficient the carriers' own sign, and leave the Fermi level within 0.5 eV of the gap.", "Doping only moves the Fermi level in the static crystal's bands, which is crude at 10²¹ per cm³. Phonon drag and polarons are left out, and whether the crystal can be so doped or so heated isn't calculated.", "The remaining notes are on the crystal's structure and ground state.", "In an intermetallic compound, boride, carbide or silicide of a transition metal, the gap in r²SCAN can be too wide as well as too narrow.", "With spin–orbit coupling a gap in r²SCAN is usually too narrow, so it needn't be nearer the real one than the gap without."], "caution": "Some of these results are doubtful; see the notes after them.", "values": {"net_doping_per_cm3": [1e+18, 1e+19, 1e+20, 1e+21], "seebeck_coefficient_microvolt_per_K": {"300 K": [-471, -277, -110, -31], "600 K": [-555, -370, -185, -57], "900 K": [-164, -388, -234, -79]}, "seebeck_coefficient_with_scattering_by_density_of_states_microvolt_per_K": {"300 K": [-418, -226, -70, -17], "600 K": [-505, -311, -129, -33], "900 K": [-368, -353, -175, -51]}, "seebeck_coefficient_by_axis_microvolt_per_K": {"a": {"300 K": [-472, -278, -110, -17], "600 K": [-562, -366, -179, -37], "900 K": [-523, -411, -222, -58]}, "c": {"300 K": [-471, -276, -110, -34], "600 K": [-553, -371, -186, -61], "900 K": [-95, -381, -238, -83]}}, "conductivity_over_relaxation_time_1e18_per_ohm_m_s": {"300 K": [0.1, 0.99, 9.3, 66], "600 K": [0.092, 0.9, 8.6, 64], "900 K": [0.32, 0.88, 7.9, 61]}, "conductivity_over_relaxation_time_by_axis_1e18_per_ohm_m_s": {"a": {"300 K": [0.036, 0.36, 3.3, 20], "600 K": [0.033, 0.32, 3.0, 19], "900 K": [0.076, 0.29, 2.7, 17]}, "c": {"300 K": [0.23, 2.3, 21, 160], "600 K": [0.21, 2.1, 20, 150], "900 K": [0.79, 2.0, 18, 150]}}, "undoped_seebeck_coefficient_microvolt_per_K": {"600 K": -97, "900 K": -52}, "undoped_seebeck_coefficient_with_scattering_by_density_of_states_microvolt_per_K": {"600 K": -555, "900 K": -332}, "undoped_seebeck_coefficient_by_axis_microvolt_per_K": {"a": {"600 K": -749, "900 K": -540}, "c": {"600 K": 13, "900 K": 25}}, "undoped_conductivity_over_relaxation_time_1e18_per_ohm_m_s": {"600 K": 0.015, "900 K": 0.3}, "undoped_conductivity_over_relaxation_time_by_axis_1e18_per_ohm_m_s": {"a": {"600 K": 0.0032, "900 K": 0.061}, "c": {"600 K": 0.038, "900 K": 0.76}}, "undoped_carriers_of_each_sign_per_cm3": {"600 K": 9.8e+16, "900 K": 2.1e+18}, "fermi_level_above_the_conduction_band_bottom_eV": {"300 K": [-0.08, -0.01, 0.08, 0.33], "600 K": [-0.21, -0.09, 0.05, 0.32], "900 K": [-0.3, -0.19, 0.0, 0.31]}, "conductivity_mass_in_electron_masses": {"300 K": [0.28, 0.28, 0.3, 0.43], "600 K": [0.31, 0.31, 0.33, 0.44], "900 K": [0.34, 0.35, 0.36, 0.46]}, "seebeck_mass_in_electron_masses": {"300 K": [0.84, 0.84, 0.87, 1.0], "600 K": [0.88, 0.88, 0.9, 0.96], "900 K": [0.91, 0.91, 0.93, 0.91]}, "highest_power_factor_over_relaxation_time_1e10_W_per_m_K2_s": {"300 K": 11, "600 K": 31, "900 K": 52}, "doping_at_that_power_factor_per_cm3": {"300 K": 7e+19, "600 K": 2e+20, "900 K": 3e+20}, "seebeck_coefficient_at_that_power_factor_microvolt_per_K": {"300 K": -133, "600 K": -138, "900 K": -150}, "gap_of_these_bands_eV": 0.79}, "structure": {"cell": {"a": 5.131, "c": 5.202}, "sites": [["K", "2d", "1/3", "2/3", 0.2784], ["Pt", "1a", 0, 0, 0], ["C", "2c", 0, 0, 0.3783]], "relaxed_in": "r²SCAN", "starting_structure": "a calculated one from the Materials Project"}, "ground_state": {"method": "r²SCAN", "program": "dft", "energy_above_hull_meV_per_atom": 0, "magnetic_order": "none"}, "notes_on_the_results": {"notes": ["The undoped crystal's own electrons and holes change the coefficient by 10 μV/K or more up to 10¹⁸ per cm³ at 600 K and up to 10¹⁹ at 900 K, and the second set's often at heavier doping and lower temperature too. Those values hang on the gap, and on giving electrons and holes the same relaxation time. r²SCAN usually makes a gap too narrow. HSE06 gives these bands a gap of 1.32 eV.", "The bands have a gap of 0.79 eV, against a gap of 1.08 eV without spin–orbit coupling.", "Within 0.3 eV of their bottom, the conduction bands have minima at L (3 valleys). Valleys with a barrier of under 15 meV between them count as one.", "The undoped values hang on the gap, and the coefficient above all on the assumption that electrons and holes have the same relaxation time. At 600 K they hold only for a perfect crystal, since a real one's defects can outnumber so few carriers. At 300 K the gap is too wide for the sums to give them."]}, "run_times": {"this_property": ["r²SCAN+SOC single point with band energies, 4 runs (5 atoms, 5×5×5 k-mesh): from 7 s (bands at 55 k-points) to 19 s (bands at 157 k-points) on 16 vCPUs (Intel Xeon), summing to 46 s.", "BoltzTraP2, band interpolation and Boltzmann transport (5 atoms, 4 bands, 496 irreducible k-points): 30 s on 4 vCPUs (AMD EPYC).", "BoltzTraP2, band interpolation and search for valleys (5 atoms, 4 bands, 496 irreducible k-points): 27 s on 4 vCPUs (AMD EPYC).", "Together these used 16 vCPU-minutes."]}}